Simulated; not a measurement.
{"formula": "Ga7AlP8", "space_group": "F-43m", "property": "Bader charges", "method": {"name": "r²SCAN, with Bader's analysis of the density", "program": "our DFT code", "known_error": "In our tests on over 100 crystals, our DFT code's and VASP's mean charges of an element differed by 0.01 e in the median, and by about 0.3 e at most, in perchlorates, where our DFT code's match a calculation with all the electrons."}, "notes": ["Sites are numbered by element in the order of the structure's list, and are given only where an element's atoms differ by 0.05 e or more.", "A Bader charge is not an oxidation state: in a salt it's usually smaller, and in an alloy it also counts how the atoms share the space.", "Our own script averages the atoms' charges, and gives any maximum of the density on a bond between two like atoms of a non-metal or metalloid to those atoms.", "The remaining notes are on the crystal's structure and ground state.", "The gap in r²SCAN is typically 20 to 30% too narrow, by our tests."], "structure": {"cell": {"a": 10.912}, "sites": [["Ga", "4a", 0, 0, 0], ["Ga", "24g", 0.0001, 0.25, 0.25], ["Al", "4b", 0.5, 0.5, 0.5], ["P", "16e", 0.375, 0.375, 0.375], ["P", "16e", 0.875, 0.875, 0.875]], "relaxed_in": "r²SCAN", "starting_structure": "an ordered model of a disordered alloy, made by putting other elements into a structure from the Materials Project or the Crystallography Open Database and relaxing it with the learned potential PET-OMat"}, "values": {"mean_charges_e": {"Ga": 0.91, "Al": 2.19, "P": -1.07}, "charges_of_unlike_sites_e": {"P1": -1.23, "P2": -0.91}, "mean_basin_volumes_Å3": {"Ga": 14.8, "Al": 6.2, "P": 26.9}}, "ground_state": {"method": "r²SCAN", "program": "our DFT code", "energy_above_hull_meV_per_atom": 2, "magnetic_order": "none"}, "run_times": {"this_property": ["Our DFT code, r²SCAN single point with Bader charges (16 atoms, 5×5×5 k-mesh): 21 s on 4 vCPUs (AMD EPYC)."]}}